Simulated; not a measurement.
{"what": "The least recoil energy that knocks Cu off a surface, as in sputtering and in the ion step of plasma atomic layer etching", "surface": "bare Cu(111), then modified (added O: 4 in the cell, or 6.1 per nm²)", "kick": "It's given to the Cu atom, along the outward normal.", "series": "Other records change the material, its ending, the modifier, its coverage, the kicked atoms or the angle.", "method": "Born–Oppenheimer molecular dynamics in plane-wave PAW DFT, with r²SCAN in VASP, a cutoff of 400 eV and no dipole correction. It has a shifted 2×2 mesh, Gaussian smearing of 0.2 eV, whose free energy it follows, and the PAW files Cu and O.", "search": "The kicked atoms are given one common velocity, and the rest start still, at 0 K. Velocity Verlet moves them on VASP's forces, with no thermostat and a time step that keeps each move under about 0.1 Å. As bonds stretch, the electrons are solved again from spin-polarised starts, and a lower state is taken. A trial near the threshold then goes back to about where that state became the lower. The energy that it still gains is added to the outward motion of the kicked atoms and their ligands. A trial ends once the leading atom has turned back, or has come clear, with whatever it carries, by 2.5 Å more than the covalent radii's sum and at least 4 Å, or by 0.8 Å less once it's over the whole slab and pulled by under 0.2 eV/Å. One that does neither in 1.6 ps or 700 steps, or that nears the slab's next image, counts as not leaving. One that is clear counts as leaving if it has energy to spare. That is its kinetic energy along the normal, less the binding that remains and the numerical drift of the total energy, of which a hot molecule, or one with atoms that weren't kicked, is charged only its rise's share. The binding comes from the slab and the fragment calculated apart, each neutral and as it stands. Kicks are tried until one that takes it off and one that doesn't lie within 6%. That assumes that a stronger kick never does less, which can fail where the atom runs into others or can take them with it. Where that seemed likely, a weaker kick was tried too.", "limits": "This is one site and one direction, and counts only the first flight. What leaves is taken to be neutral, and the electrons stay in their lowest state that was found. Their total spin is free to change, which a real flight may be too quick for, and would then cost more. There are no vibrations, which would spread the threshold, and no spin–orbit coupling, which would lower it for a heavy open-shell atom. It isn't the ion energy at which sputtering begins, since an ion passes on only part of its energy, and that has to be turned outwards.", "check_against_measurements": "Three thresholds in r²SCAN were checked against electron-beam damage. A threshold's largest part is the energy to free an atom, which was checked by 24 elements' cohesive energies, without zero-point or spin–orbit terms. In r²SCAN those are a mean of 0.36 eV (6%) off, and the differences between elements 0.51 eV (25%), of which 94% have the right sign. The three thresholds meet the marks that were set beforehand, but those differences miss theirs, of 20%, so a comparison between elemental solids is rough. Cu's own cohesive energy is 3.86 eV, 10.7% over the measured one (Kittel, 2005). Its bonds to other elements weren't checked.", "slab": "Cu₆₀O₄, over 66 Å². The slab was cut from the bulk crystal, with 5 atomic layers. The lowest 2 are held at the bulk's places. The modified layer is the lowest, in r²SCAN+rVV10 in our DFT code, of those that learned potentials proposed after 7,297 trial structures. A plasma leaves a layer that is less ordered, and often thicker. Its lattice is r²SCAN+rVV10's, from our DFT code. Its free atoms were relaxed in r²SCAN in VASP, to a largest force of 0.04 eV/Å.", "threshold_in_r²SCAN": {"eV": 6.96, "between_eV": [6.912, 7.139], "found": "where the spare energy vanishes, by interpolation", "the_Cu_leaves_just_above_it_as": "Cu", "ratio_to_the_frozen_removal_energy": 1.35}, "the_kicked_atoms": {"about": "In r²SCAN, before the kick. Bonds are judged by distance, up to 1.25 times the covalent radii's sum, but none is counted between a compound's cations, and only one for an H on a non-metal. Bader's charges scatter by about 0.1 e between like atoms.", "kicked_mass_Da": 63.5, "depth_of_the_Cu_under_the_highest_atom_Å": 1.13, "bonds_to_the_rest_Å": {"Cu–Cu": [2.45, 2.47, 2.48, 2.52, 2.53, 2.57, 2.57, 2.59, 2.6], "Cu–O": [1.87]}, "in_the_way": "Going straight, a kicked Cu would pass 1.52 Å from O 61. They're 1.87 Å apart at rest, and their covalent radii sum to 1.98. So it probably has to squeeze past, and the threshold may not be a measure of its bonds alone.", "Bader_charges_e": {"the_kicked_Cu": 0.29, "mean_of_the_atoms_that_hold_it": {"Cu": 0.2, "O": -0.93}}}, "frozen_removal_energy": {"about": "The energy to take the kicked atoms far away with every atom frozen, theirs and the slab's, as single points on the r²SCAN structure. The slab and the free atoms are each neutral, and each the lowest that a few starting spins led to. The other methods start from r²SCAN's electronic states, and only rVV10 has long-range dispersion. Nothing relaxes, so it's more than a desorption energy.", "eV": {"r²SCAN": 5.14, "r²SCAN+rVV10": 5.42, "PBEsol": 5.35, "RPBE": 3.75}, "the_methods": "agree that it costs energy", "spread_eV": 1.68, "spread_%_of_r²SCAN's": 32.6, "moments_in_r²SCAN_μB": {"free Cu": 1, "the slab that is left": 0.0}}, "trials_in_r²SCAN": [{"kick_eV": 6.912, "outcome": "Cu comes clear, but would fall back", "after_fs": 241, "steps_calculated": 102, "highest_rise_Å": 4.66, "kinetic_energy_along_the_normal_eV": 0.02, "binding_that_remains_eV": 0.19, "spare_eV": -0.1, "gained_by_changes_of_spin_state_eV": 0.02, "drift_of_the_total_energy_%_of_the_kick": -0.9}, {"kick_eV": 7.139, "outcome": "Cu leaves", "after_fs": 158, "steps_calculated": 71, "highest_rise_Å": 4.53, "kinetic_energy_along_the_normal_eV": 0.55, "binding_that_remains_eV": 0.16, "spare_eV": 0.37, "gained_by_changes_of_spin_state_eV": 0.04, "drift_of_the_total_energy_%_of_the_kick": 0.1}, {"kick_eV": 7.497, "outcome": "Cu leaves", "after_fs": 144, "steps_calculated": 61, "highest_rise_Å": 4.61, "kinetic_energy_along_the_normal_eV": 1.18, "binding_that_remains_eV": 0.17, "spare_eV": 1.01, "gained_by_changes_of_spin_state_eV": 0.04, "drift_of_the_total_energy_%_of_the_kick": 0.0}], "the_slowest_flight_that_left": {"about": "In r²SCAN, after the kick of 7.139 eV. The rise, the kinetic energy and the pull are along the normal, for the centre of mass of the kicked atoms with any ligands that hung on them, less any that have broken away. Their moment is that within the PAW spheres, which hold only part of it.", "columns": ["fs", "rise_Å", "kinetic_energy_eV", "the_cell's_potential_energy_eV", "pull_back_eV_per_Å", "moment_μB"], "rows": [[12.89, 0.59, 6.34, 0.55, 1.74, 0.0], [23.27, 1.03, 5.78, 0.73, 0.97, 0.0], [36.31, 1.56, 5.18, 1.72, 1.33, 0.0], [47.91, 2.01, 4.51, 2.54, 1.68, 0.0], [63.17, 2.54, 3.61, 3.26, 1.64, 0.0], [80.34, 3.07, 2.7, 3.79, 1.81, 0.0], [98.34, 3.54, 1.81, 4.42, 2.01, 0.0], [122.34, 4.02, 0.89, 5.5, 1.58, 0.0], [158.34, 4.53, 0.55, 5.83, 0.2, 0.35]], "hardest_pull_eV_per_Å": 2.09, "at_a_rise_of_Å": 3.68, "as_Cu_comes_clear": {"angle_from_the_normal_deg": 34, "kinetic_energy_of_its_sideways_motion_eV": 0.26, "kinetic_energy_of_the_slab_eV": 0.51, "largest_move_of_an_atom_of_the_slab_Å": 0.81}}, "least_energy_of_a_particle_that_could_give_the_kick": {"about": "By the kinematics of one elastic head-on collision, from the r²SCAN threshold. They hold only for one direct hit from behind the atom, as by an electron that has crossed a thin foil, and aren't thresholds for a plasma's ions.", "an_ion_eV": {"He": 31.2, "Ne": 9.51, "Ar": 7.34, "Kr": 7.09, "Xe": 7.92}, "an_electron_keV": 172.0}, "tests_of_the_method": {"The frozen removal energy in r²SCAN on a shifted 4×4 mesh": {"eV": 5.11, "difference_eV": -0.03, "difference_%": -0.6}}, "structure": {"about": "In Å, with atoms counted from 0.", "cell": [[8.721, 0.0, 0.0], [-4.36, 7.553, 0.0], [0.0, 0.0, 23.4]], "symbols": ["Cu", "Cu", "Cu", "Cu", "Cu", "Cu", "Cu", "Cu", "Cu", "Cu", "Cu", "Cu", "Cu", "Cu", "Cu", "Cu", "Cu", "Cu", "Cu", "Cu", "Cu", "Cu", "Cu", "Cu", "Cu", "Cu", "Cu", "Cu", "Cu", "Cu", "Cu", "Cu", "Cu", "Cu", "Cu", "Cu", "Cu", "Cu", "Cu", "Cu", "Cu", "Cu", "Cu", "Cu", "Cu", "Cu", "Cu", "Cu", "Cu", "Cu", "Cu", "Cu", "Cu", "Cu", "Cu", "Cu", "Cu", "Cu", "Cu", "Cu", "O", "O", "O", "O"], "positions": [[-1.454, 2.518, 2.0], [-1.454, 5.035, 2.0], [-3.634, 6.294, 2.0], [0.727, 1.259, 2.0], [0.727, 3.776, 2.0], [2.907, 0.0, 2.0], [2.907, 2.518, 2.0], [2.907, 5.035, 2.0], [0.727, 6.294, 2.0], [5.087, 1.259, 2.0], [5.087, 3.776, 2.0], [7.267, 0.0, 2.0], [-0.727, 1.259, 4.056], [-0.727, 3.776, 4.056], [-2.907, 5.035, 4.056], [1.454, 0.0, 4.056], [1.454, 2.518, 4.056], [-0.727, 6.294, 4.056], [3.634, 1.259, 4.056], [3.634, 3.776, 4.056], [1.454, 5.035, 4.056], [5.814, 0.0, 4.056], [5.814, 2.518, 4.056], [3.634, 6.294, 4.056], [-0.002, -0.004, 6.132], [-0.004, 2.511, 6.132], [-2.184, 3.775, 6.131], [-2.182, 6.291, 6.135], [2.181, 1.255, 6.131], [-0.003, 5.032, 6.132], [4.357, -0.002, 6.131], [4.359, 2.514, 6.135], [2.179, 3.772, 6.132], [2.177, 6.288, 6.132], [6.538, 1.255, 6.132], [4.361, 5.031, 6.131], [-3.647, 6.283, 8.194], [0.734, 1.25, 8.211], [-1.464, 2.52, 8.211], [-1.456, 5.018, 8.195], [2.899, -0.014, 8.202], [0.723, 3.77, 8.185], [0.716, 6.296, 8.212], [5.085, 1.242, 8.194], [2.893, 2.507, 8.194], [2.914, 5.027, 8.211], [7.263, -0.007, 8.185], [5.079, 3.763, 8.202], [-2.947, 4.967, 10.229], [1.42, 0.018, 10.299], [-0.725, 1.263, 10.247], [-0.773, 3.748, 10.304], [-0.696, 6.274, 10.299], [1.451, 2.464, 10.304], [1.455, 5.039, 10.247], [5.768, -0.029, 10.304], [3.594, 1.191, 10.229], [3.6, 3.794, 10.298], [3.631, 6.24, 10.304], [5.845, 2.498, 10.298], [2.908, 7.556, 11.424], [-2.214, 6.238, 11.385], [4.327, 2.461, 11.384], [0.728, 3.78, 11.424]], "held_atoms": [0, 1, 2, 3, 4, 5, 6, 7, 8, 9, 10, 11, 12, 13, 14, 15, 16, 17, 18, 19, 20, 21, 22, 23], "kicked_atoms": [49], "direction_of_the_kick": [0, 0, 1], "moves_of_over_0.2_Å_by_the_end_of_the_trial_at_7.139_eV": {"Cu 48": [0.01, 0.31, 0.4], "Cu 49": [0.02, -0.45, 4.53], "Cu 52": [-0.27, 0.13, 0.34], "O 61": [-0.31, 0.67, -0.35]}}, "run_times": ["r²SCAN relaxation in VASP (64 atoms): 1,570 s on 32 vCPUs (AMD EPYC).", "single point in VASP (r²SCAN), 7 runs (63 to 64 atoms): 359 to 1,523 s each on 32 vCPUs (AMD EPYC).", "single points of a free atom or molecule in VASP, in several spin states (r²SCAN) (1 atoms): 79 s on 16 vCPUs (AMD EPYC).", "a leg of a r²SCAN trajectory in VASP, 12 runs (64 atoms): 1,892 to 9,964 s each on 32 vCPUs (AMD EPYC, Intel Xeon).", "single points in VASP (r²SCAN, r²SCAN+rVV10, PBEsol, RPBE), 2 runs (63 to 64 atoms): 794 to 1,044 s each on 32 vCPUs (Intel Xeon).", "single points of a free atom or molecule in VASP, in several spin states (r²SCAN, r²SCAN+rVV10, PBEsol, RPBE) (1 atoms): 105 s on 16 vCPUs (AMD EPYC).", "r²SCAN single point in VASP, with Bader's charges by critic2 (64 atoms): 392 s on 32 vCPUs (AMD EPYC)."]}